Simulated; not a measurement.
{"formula": "EuAuSb", "space_group": "P6_3/mmc", "property": "a calculation that gave no result", "of": "relaxed structure and ground state", "method": {"name": "vdW-DF-cx", "program": "VASP 6.6.1", "in_general": "The crystal is relaxed with density functional theory in VASP, a plane-wave PAW code, using vdW-DF-cx, a nonlocal van der Waals functional, with spin. DFT starts from a learned potential's guess (PET-MAD or PET-OMat) where that lies near the starting structure, and from the starting structure too where the guess goes far. A few collinear magnetic orders are tried wherever a moment survives, and the relaxation keeps the starting symmetry unless such an order lowers it. All this is at 0 K, for perfectly ordered crystals, without zero-point energy, spin–orbit coupling or a Hubbard U. VASP gives the energies, forces and stresses, and our own optimiser moves the atoms and the cell, with the stress corrected for the finite cutoff."}, "notes": ["Its times may leave out other runs that it had begun."], "structure": {"relaxed_in": null, "starting_structure": "a measured one from the Crystallography Open Database", "before_relaxation": {"space_group": "P6_3/mmc", "cell": {"a": 4.669, "c": 8.486}, "sites": [["Eu", "2a", 0, 0, 0], ["Au", "2c", "1/3", "2/3", 0.25], ["Sb", "2d", "1/3", "2/3", 0.75]]}}, "notes_on_the_results": {"notes": ["The electrons did not reach self-consistency."]}, "run_times": {"this_calculation": ["VASP, vdW-DF-cx single point, 12 runs (spin-polarised): from 99 s (6 atoms, 48 k-points, light settings) to 38 min (12 atoms, 300 k-points) on 16 vCPUs, summing to 2.2 h.", "The learned potential PET-OMat, finite-difference Hessian to precondition DFT's relaxation (6 atoms): 10 s on 4 vCPUs (AMD EPYC).", "VASP, vdW-DF-cx relaxation (6 atoms, 196 k-points, spin-polarised, 5 steps): 12 min on 16 vCPUs (AMD EPYC).", "VASP, vdW-DF-cx single point with band energies, with its SCF unconverged, 2 runs (6 atoms, 600 k-points, spin-polarised): 96 min to 1.7 h each on 16 vCPUs (Intel Xeon).", "VASP, check of an input that wasn't run, unfinished: 2 s on 16 vCPUs (Intel Xeon).", "Together these used 91 vCPU-hours."]}}